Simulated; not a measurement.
{"formula": "YHf2Ir2", "space_group": "I4/mmm", "property": "Mössbauer parameters", "of": {"nucleus": "193Ir"}, "method": {"name": "r²SCAN", "program": "dft", "known_error": "These runs use's own PAW data, which differ from the ground state's."}, "notes": ["Spin–orbit coupling is left out, which can move the gradients at and beside Hf and Ir. In our tests it moved some heavy elements' by next to nothing, and Bi's in Bi₂Se₃ by over half."], "structure": {"cell": {"a": 4.448, "c": 10.943}, "sites": [["Y", "2a", 0, 0, 0], ["Hf", "4d", 0, 0.5, 0.25], ["Ir", "4e", 0, 0, 0.3845]], "relaxed_in": "r²SCAN", "starting_structure": "a calculated one from the Alexandria database"}, "values": {"sites": {"Ir": {"isomer_shift_mm_per_s": 2.6, "quadrupole_splitting_mm_per_s": -2.27, "Vzz_1e21_V_per_m2": -14.7, "asymmetry": 0, "Vzz_axis": "along c (towards a neighbouring Ir)"}}}, "ground_state": {"method": "r²SCAN", "program": "dft", "energy_above_hull_meV_per_atom": 38, "magnetic_order": "none"}, "notes_on_the_results": {"notes": ["The parameters are for atoms at rest. Velocities are for the γ ray of 73 keV. The splitting has the sign of eQVzz, for the ground level's tabulated quadrupole moment Q of +751 mb (Stone, IAEA, INDC(NDS)-0833, 2021).", "By Löwdin's projections in the DFT code, Ir's d orbitals hold 7.98 electrons, and dxy + dx²−y² − (dxz + dyz)/2 − dz² is +0.06, with z along the axis of Vzz. These counts move charge from anions to cations, so they compare only between sites with like neighbours, and to about 0.03 electron. A positive imbalance makes Vzz more positive, but uneven p orbitals, which aren't counted, often outweigh it.", "The isomer shift is against Ir metal, from the density at the nucleus by a straight line that is fitted to the measured shifts of 7 sites. So few sites make the known error itself unsure, and five of them are complex ions, which we calculated in salts of our own choice."]}, "run_times": {"this_property": ["r²SCAN single point with electric field gradients (5 atoms, 3,888 k-points): 2.1 min on 4 vCPUs (Intel Xeon).", "r²SCAN single point with electric field gradients on a coarser k-mesh as a check (5 atoms, 1,600 k-points): 25 s on 4 vCPUs (Intel Xeon).", "r²SCAN single point (5 atoms, 864 k-points): 17 s on 4 vCPUs (AMD EPYC).", "Together these used 11 vCPU-minutes."]}}